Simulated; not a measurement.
{"formula": "LaN", "space_group": "P6_3mc", "property": "elastic stiffness", "method": {"name": "r²SCAN, from the stresses under strains of about 1% with the atoms relaxed, at 0 K", "program": "dft", "known_error": "In our tests of r²SCAN on semiconductors and insulators without moments, the bulk modulus was typically 6% from the measured one (167 crystals), and the shear modulus 4%, mostly too high (57)."}, "notes": ["The constants are the independent ones, in Voigt's notation, with x along a and y in the plane of a and b.", "The first three moduli are a polycrystal's, as Hill's means of Reuss's and Voigt's bounds, and they give the sound speeds and the Debye temperature. The hydrostatic bulk modulus is a single crystal's, in the limit of zero pressure. The minimum conductivity is Cahill's estimate of what vibrations alone would carry in the same solid fully disordered, at high temperature, and isn't the crystal's.", "An elastically stable crystal can still have unstable vibrations.", "The remaining notes are on the crystal's structure and ground state.", "The gap in r²SCAN is typically 20 to 30% too narrow, by our tests."], "caution": "Some of these results are doubtful; see the notes after them.", "structure": {"cell": {"a": 4.157, "c": 5.857}, "sites": [["La", "2b", "1/3", "2/3", 0], ["N", "2b", "1/3", "2/3", 0.4207]], "relaxed_in": "r²SCAN", "starting_structure": "a calculated one from the Alexandria database"}, "values": {"bulk_modulus_GPa": 88.7, "shear_modulus_GPa": 21.0, "young_modulus_GPa": 58.3, "poisson_ratio": 0.39, "elastically_stable": true, "elastic_constants_GPa": {"C11": 131, "C12": 101, "C13": 80.5, "C33": 81.1, "C44": 40.2}, "density_g_per_cm3": 5.79, "hydrostatic_bulk_modulus_GPa": 81.1, "bulk_modulus_bounds_GPa": [81.1, 96.3], "shear_modulus_bounds_GPa": [17.6, 24.4], "universal_anisotropy_index": 2.1, "bulk_over_shear_modulus": 4.23, "young_moduli_along_x_y_z_GPa": [41.7, 41.7, 25.2], "linear_compressibilities_along_x_y_z_per_TPa": [0.1, 0.1, 12.1], "longitudinal_sound_speed_km_per_s": 4.49, "transverse_sound_speed_km_per_s": 1.9, "mean_sound_speed_km_per_s": 2.15, "debye_temperature_K": 229, "minimum_lattice_thermal_conductivity_W_per_m_K": 0.59}, "measured": ["Measured on LaN (B1, Fm-3m): Debye temperature 300 K (calorimetric, computed per mole of metal atoms, not per mole of all atoms, low-temperature specific heat).", "Measured on LaN (B1, Fm-3m): Debye temperature 300 K (calorimetric, computed per mole of metal atoms only, low-temperature specific heat).", "Measured on LaN (Fm-3m): bulk modulus 135.5 GPa (powder, high-pressure XRD).", "Measured on LaN (rocksalt (B1), Fm-3m): bulk modulus 135 GPa (powder, 300 K, high-pressure XRD).", "Measured on LaN (Fm-3m): density 6.73 g/cm³.", "Measured on LaN (cubic, Fm-3m): density 6.73 g/cm³ (298 K).", "Measured on LaN (Fm-3m): density 6.9 g/cm³ (X-ray density)."], "ground_state": {"method": "r²SCAN", "program": "dft", "energy_above_hull_meV_per_atom": 26, "magnetic_order": "none"}, "notes_on_the_results": {"notes": ["The crystal is so anisotropic that its polycrystal's shear modulus, and what follows from that, is only a rough guide.", "The remaining notes are on the crystal's structure and ground state.", "The crystal lies 26 meV per atom above another structure of this formula, one from our own calculations in space group I4mm.", "Another structure of this formula, a measured one (COD 1537959) in space group Fm-3m, lies 15 meV per atom below the crystal."]}, "run_times": {"this_property": ["r²SCAN relaxation in a fixed cell for the elastic constants, 4 runs (4 atoms, 245 k-points, 3 steps): 8 to 14 s each on 4 vCPUs (AMD EPYC), summing to 44 s."]}}